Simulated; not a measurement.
{"formula": "La3PdO6", "space_group": "R-3", "property": "band gap", "method": {"name": "HSE06, without phonons or spin–orbit coupling", "program": "dft", "known_error": "In our one test on a magnet of a 4d or 5d metal HSE06's gap was about 2 eV wider than the measured one, and in 44 magnetic insulators of 3d metals it missed by 0.7 eV on average."}, "notes": ["Whether the gap is direct is judged in the zone of the magnetic cell, which is twice as large as the crystal's primitive cell and folds its bands.", "Excitations within a partly filled d shell can absorb light far below this gap.", "The remaining notes are on the crystal's structure and ground state.", "r²SCAN can choose the wrong magnetic order, or give one to a crystal that really has none."], "structure": {"cell": {"a": 10.323, "c": 10.087}, "sites": [["La", "18f", 0.0501, 0.2682, 0.168], ["Pd", "3a", 0, 0, 0], ["Pd", "3b", 0, 0, 0.5], ["O", "18f", 0.0341, 0.2124, 0.9039], ["O", "18f", 0.0437, 0.1917, 0.3971]], "relaxed_in": "r²SCAN", "starting_structure": "a calculated one from the Alexandria database"}, "values": {"band_gap_eV": 2.71, "gap_type": "direct", "least_direct_gap_eV": 2.71}, "ground_state": {"method": "r²SCAN", "program": "dft", "energy_above_hull_meV_per_atom": 93, "band_gap_eV": 1.48, "magnetic_order": "antiferromagnetic"}, "run_times": {"this_property": ["HSE06 single point with band energies (40 atoms, 16 k-points, bands at 2 k-points, spin-polarised): 81 s on 32 vCPUs (AMD EPYC)."]}}